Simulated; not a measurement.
{"formula": "Sr2Ge3O8", "space_group": "C2/m", "property": "point defect", "of": {"defect": "N on O's site", "site": ["O", "4i", 0.0936, 0, 0.3969]}, "method": {"name": "HSE06 supercell at one k-point, with the atoms held where r²SCAN left them after a search in PBEsol, and corrected for its size", "program": "VASP 6.6.1, with our DFT code for the band gap and the permittivities, and pydefect 0.10.1 for the correction"}, "notes": ["Only the nearest neighbours are listed, so longer bonds may be left out.", "The remaining notes are on the crystal's structure and ground state.", "The gap in r²SCAN is typically 20 to 30% too narrow, by our tests."], "caution": "Some of these results are doubtful; see the notes after them.", "values": {"host_band_gap_eV": 4.67, "stable_charges": [1, 0, -1], "transition_levels": [{"charges": "+1/0", "above_valence_band_eV": 0.73, "below_conduction_band_eV": 3.93}, {"charges": "0/-1", "above_valence_band_eV": 1.96, "below_conduction_band_eV": 2.7}]}, "structure": {"cell": {"a": 11.768, "b": 5.973, "c": 4.969, "beta": 109.83}, "sites": [["Sr", "4i", 0.2778, 0, 0.8312], ["Ge", "2a", 0, 0, 0], ["Ge", "4h", 0, 0.2639, 0.5], ["O", "4i", 0.0936, 0, 0.3969], ["O", "4i", 0.3983, 0, 0.5256], ["O", "8j", 0.0904, 0.218, 0.8828]], "relaxed_in": "r²SCAN", "starting_structure": "a calculated one from the Alexandria database"}, "ground_state": {"method": "r²SCAN", "program": "our DFT code", "energy_above_hull_meV_per_atom": 51, "magnetic_order": "none"}, "notes_on_the_results": {"notes": ["Charges from +1 to −1 were calculated, in a supercell of 78 atoms whose images lie 9.9 Å apart. There, at one mean-value k-point, away from Γ, VASP relaxed eleven defect structures with PBEsol, and then, with r²SCAN, the best at each charge that the defect held. A relaxation stops, often at its first step in the second functional, once it is predicted to gain under 4 meV more in the first or 8 meV in the second, and that gain is counted. One that runs out of steps may have up to 50 meV left. The size correction (after Kumagai and Oba) uses a static permittivity of 8.1 to 15.4 by axis. Of three sites it is on the one that is lowest at a charge of −1, by 0.51 and 0.52 eV in PBEsol. Its other charges were started only there, and on another site its levels may differ.", "VASP then ran HSE06 on three of the defect's structures and on the perfect cell, with the atoms held. Those are the states that were stable in r²SCAN or might become so, and the hybrid hasn't tested any other charge. The valence-band top is the perfect cell's highest level, moved by r²SCAN's step from its k-point to the true top, and the gap of 4.7 eV is HSE06's by our DFT code.", "As the Fermi level rises through the gap, the defect's charge goes from +1 to 0, then −1. (+1/0) lies 0.73 eV above the valence-band top and 3.93 eV below the conduction-band bottom. (0/−1) lies 1.96 eV above the valence-band top and 2.70 eV below the conduction-band bottom.", "Counting from the valence-band top, the study from r²SCAN's energies, in the same gap, has (+1/0) at 0.58 eV; (0/−1) at 2.06 eV.", "At a charge of −1, it has 3 Ge at 1.88 to 1.98 Å and 1 Sr at 2.48 Å, where O had 3 Ge at 1.91 to 2.08 Å and 1 Sr at 2.49 Å. At a charge of 0, with one unpaired electron and 68% of the atoms' spin on one N, it has 3 Ge at 1.91 to 2.03 Å and 1 Sr at 2.57 Å, where O had 3 Ge at 1.91 to 2.08 Å and 1 Sr at 2.49 Å. At a charge of +1, it has 1 O at 1.70 Å and 3 Ge at 1.92 to 2.12 Å, where O had 3 Ge at 1.91 to 2.08 Å and 1 Sr at 2.49 Å (of which 1 Sr is now 2.78 Å away), and lies 0.4 Å off the site.", "In the study in r²SCAN, the last hole at a charge of +1 is bound hardly more deeply, if at all, than one that traps itself in the perfect crystal, which gains 0.87 eV with its self-interaction avoided. So it may belong or pass to the host, and that charge may not be stable. HSE06 often makes so wide a gap too narrow, by a few tenths of an eV or, in the widest, by over 2 eV, so levels may lie further from one edge or both than is given, and one just inside the true gap may be missed."], "on_the_method": {"known_error": "Only two deep acceptors' levels were checked, which were 0.06 and 0.13 eV deeper than measured."}}, "run_times": {"this_property": ["Our DFT code, r²SCAN single point (13 atoms, 60 k-points): 10 s on 4 vCPUs (Intel Xeon).", "Our DFT code, HSE06 single point with band energies (13 atoms, 32 k-points, bands at 2 k-points): 39 s on 16 vCPUs (Intel Xeon).", "Our DFT code, r²SCAN single point with band energies (13 atoms, 135 k-points, bands at 4 k-points): 15 s on 4 vCPUs (Intel Xeon).", "Our DFT code, r²SCAN DFPT Γ-point phonons, permittivity and Born charges with their ground state (13 atoms, 60 k-points, further k-points of its own for the field's response): 25 s on 16 vCPUs (AMD EPYC).", "pydefect, finite-size charge corrections, 12 runs: 2 s each on 4 vCPUs (Intel Xeon), summing to 24 s.", "Its runs, timed or not, include those on the perfect crystal, and the semilocal search for the defect's structures."]}}